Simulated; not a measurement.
{"material": "ZrO2 with Zn on 3.12% of the cation sites and compensating vacancies on 1.56% of the O sites, stress-free", "series": ["ZrO2 with 1 X on cation sites and 1 anion vacancy, in a cell of 32 formula units, stress-free: the element X changes", "ZrO2 with n Zn on cation sites and n anion vacancies, in a cell of 32 formula units, stress-free: the number n changes"], "method": "Plane-wave PAW DFT in our DFT code, with static nuclei, in a neutral periodic cell of 32 formula units, Zr31ZnO63. Structures were searched with the learned potential PET-MAD, which also proposed the steps, and relaxed on r²SCAN+rVV10's forces at the k-point (¼, ¼, ¼). Values in r²SCAN, PBEsol and LDA are each relaxed again in that functional, on its own lattice, and HSE06's are single points on the r²SCAN+rVV10 structures. Energies, gaps and charges are taken on four k-points that include Γ, after a search for lower electronic states, which also tries spin in the main method, and in the others if the gap is narrow. A gap is between the last filled and the first empty level there, a defect's included. The smooth cutoff is centred at 570 eV, or 510 eV in HSE06. The cell's edges are free and its angles held, but for the monoclinic phase's own. The polar phase's long axis is a, its polar and spacer layers alternate along b, and its polar axis is c. Space groups are those of the pure oxides. Each phase was tested for a plateau by relaxing its atoms further, towards 0.001 eV/Å, and then its cell if they moved, and any fall of over 0.5 meV per formula unit was kept. The cations are in one fixed quasi-random arrangement. Coordinations are Hoppe's effective ones, with their weighted bond lengths. PET-MAD tried each compensating vacancy or guest anion on each site in turn, separately in each stress-free phase. The search for the tetragonal phase leans against forms in which Hf and Zr lose their eighth bond, and of two searches for a sevenfold phase, one that keeps it whole is preferred to one that half collapses. Two cells' levels are lined up by the mean electrostatic potential at their O atoms. There is no vibrational, surface or interface energy.", "known_errors": ["The checks against measurements give mean differences, for r²SCAN+rVV10 unless another method is named. Our marks were set beforehand. A value's is in brackets, and changes between compositions or stresses have to be within 50% of their size, with 80% going the right way.", "The polar phase's lattice constants, against measured ones of HfO2 with Ce, Y or Zr and of ZrO2: 0.6% off on 16 values (mark 1%). This met our marks.", "The HSE06 gap, against a film of Hf0.5Zr0.5O2: 6% too high on 1 value (mark 10%). This met our marks.", "The tetragonal phase's energy over the monoclinic's at 0 K, against the heats of that change in hot HfO2 and ZrO2: 28% too high on 2 values (mark 30%); the change is 98% off. This missed our marks.", "Whether the dopants with which one lab found a high remanent polarisation (Y, La, Sr, Ba, Nd, Sm and Er) favour polar over monoclinic HfO2, at 6.25%, more than those with a low one (Al, Ga, In, Mg, Co and Ni): 42 of 42 pairs go the right way. This met our marks. The order within either group wasn't tested.", "Which way HfO2's phases move with more Y, Sr, Ba, Mg or Ce, against experiment: 5 of 6 go the right way. This met our marks. The wrong one is Mg's.", "Other dopants weren't checked, nor the effects of vacancies or strain.", "VASP's r²SCAN+rVV10 differs by 6% on 23 energies (of 36 meV per formula unit on average).", "In undoped crystals, on 33 energies (of 47 meV per formula unit on average), the differences from the RPA are 6% for r²SCAN+rVV10, 33% for r²SCAN, 13% for PBEsol, 35% for LDA and 50% for HSE06.", "A doped cell's stress-free phases are searched twice, the second time harder. So a lower form may remain.", "Another quasi-random arrangement of the dopants changed 84 energies between phases by 24% on average, and 28 meV per formula unit at most."], "energy_over_the_polar_phase_meV_per_formula_unit": {"monoclinic (P2₁/c)": {"r²SCAN+rVV10": -34.7, "r²SCAN": -50.1, "PBEsol": -51.9, "LDA": -39.1, "HSE06": -62.8, "methods_agree_on_the_sign": "yes"}, "antipolar orthorhombic (Pbca)": {"r²SCAN+rVV10": -9.3, "r²SCAN": -5.3, "PBEsol": -6.6, "LDA": -8.5, "HSE06": -2.8, "methods_agree_on_the_sign": "yes"}, "tetragonal (P4₂/nmc)": {"r²SCAN+rVV10": 12.3, "r²SCAN": 16.6, "PBEsol": 12.0, "LDA": -4.8, "HSE06": 17.8, "methods_agree_on_the_sign": "no"}}, "lowest_of_these": {"r²SCAN+rVV10": "monoclinic", "r²SCAN": "monoclinic", "PBEsol": "monoclinic", "LDA": "monoclinic", "HSE06": "monoclinic"}, "changes": {"from": "ZrO2, stress-free", "the monoclinic (P2₁/c) phase's energy over the polar phase's, in meV per formula unit": {"r²SCAN+rVV10": -0.5, "r²SCAN": 0.3, "PBEsol": 0.8, "LDA": 0.4, "HSE06": -0.1, "methods_agree_on_the_sign": "too close to tell"}, "the antipolar orthorhombic (Pbca) phase's energy over the polar phase's, in meV per formula unit": {"r²SCAN+rVV10": 4.5, "r²SCAN": 4.7, "PBEsol": 4.6, "LDA": 4.7, "HSE06": 4.6, "methods_agree_on_the_sign": "yes"}, "the tetragonal (P4₂/nmc) phase's energy over the polar phase's, in meV per formula unit": {"r²SCAN+rVV10": -14.5, "r²SCAN": -13.8, "PBEsol": -14.0, "LDA": -14.9, "HSE06": -13.9, "methods_agree_on_the_sign": "yes"}, "the polar phase's gap, in eV": {"r²SCAN+rVV10": -0.54, "r²SCAN": -0.47, "PBEsol": -0.4, "LDA": -0.46, "HSE06": -0.48, "methods_agree_on_the_sign": "yes"}, "the polar phase's last filled and first empty levels, in eV": {"HSE06": [0.08, -0.39]}}, "phases": {"polar orthorhombic (Pca2₁)": {"search": "PET-MAD relaxed 91 starts, of which 91 kept this phase, and r²SCAN+rVV10 refined 8.", "r²SCAN+rVV10": {"a_b_c_A": [5.264, 5.058, 5.095], "volume_per_cation_site_A3": 33.91, "by_element": {"Zn": {"coordination": 5.0, "bond_A": 2.085, "bader_charge_e": 1.37}, "Zr": {"coordination": 6.7, "bond_A": 2.142, "bader_charge_e": 2.69}, "O": {"coordination": 3.4, "bond_A": 2.14, "bader_charge_e": -1.34}}, "mean_anion_shifts_from_fluorite_A": {"tetragonal_along_a": 0.349, "polar_along_c": 0.271, "antipolar_along_c": 0.272}, "rms_shift_from_the_pure_phase_A": 0.09}, "r²SCAN": {"a_b_c_A": [5.28, 5.07, 5.109]}, "PBEsol": {"a_b_c_A": [5.251, 5.049, 5.083]}, "LDA": {"a_b_c_A": [5.206, 5.014, 5.043]}, "gap_eV": {"r²SCAN+rVV10": 3.86, "r²SCAN": 3.93, "PBEsol": 3.47, "LDA": 3.44, "HSE06": 5.04}, "lowest_sites_found": [{"what": "anion vacancy", "bonded_sites": ["Zn", "Zr", "Zr"], "nearest_dopant_A": 2.0}]}, "monoclinic (P2₁/c)": {"search": "PET-MAD relaxed 91 starts, of which 91 kept this phase, and r²SCAN+rVV10 refined 6.", "r²SCAN+rVV10": {"a_b_c_A": [5.298, 5.135, 5.218], "angles_deg": [90.0, 90.0, 99.3], "volume_per_cation_site_A3": 35.02, "by_element": {"Zn": {"coordination": 5.5, "bond_A": 2.119, "bader_charge_e": 1.37}, "Zr": {"coordination": 6.6, "bond_A": 2.138, "bader_charge_e": 2.68}, "O": {"coordination": 3.4, "bond_A": 2.139, "bader_charge_e": -1.34}}}, "r²SCAN": {"a_b_c_A": [5.331, 5.158, 5.215], "angles_deg": [90.0, 90.0, 99.5]}, "PBEsol": {"a_b_c_A": [5.299, 5.133, 5.2], "angles_deg": [90.0, 90.0, 99.7]}, "LDA": {"a_b_c_A": [5.245, 5.09, 5.17], "angles_deg": [90.0, 90.0, 99.6]}, "gap_eV": {"r²SCAN+rVV10": 4.16, "r²SCAN": 4.17, "PBEsol": 3.61, "LDA": 3.62, "HSE06": 5.24}, "last_filled_and_first_empty_levels'_shifts_from_the_polar_phase_eV": {"HSE06": [-0.06, 0.14]}, "lowest_sites_found": [{"what": "anion vacancy", "bonded_sites": ["Zn", "Zr", "Zr"], "nearest_dopant_A": 2.1}]}, "antipolar orthorhombic (Pbca)": {"search": "PET-MAD relaxed 91 starts, of which 91 kept this phase, and r²SCAN+rVV10 refined 12.", "r²SCAN+rVV10": {"a_b_c_A": [5.252, 5.029, 5.095], "volume_per_cation_site_A3": 33.64, "by_element": {"Zn": {"coordination": 5.8, "bond_A": 2.144, "bader_charge_e": 1.37}, "Zr": {"coordination": 6.8, "bond_A": 2.146, "bader_charge_e": 2.69}, "O": {"coordination": 3.4, "bond_A": 2.144, "bader_charge_e": -1.34}}}, "r²SCAN": {"a_b_c_A": [5.262, 5.042, 5.109]}, "PBEsol": {"a_b_c_A": [5.24, 5.019, 5.083]}, "LDA": {"a_b_c_A": [5.202, 4.983, 5.041]}, "gap_eV": {"r²SCAN+rVV10": 3.94, "r²SCAN": 4.02, "PBEsol": 3.53, "LDA": 3.49, "HSE06": 5.11}, "last_filled_and_first_empty_levels'_shifts_from_the_polar_phase_eV": {"HSE06": [-0.11, -0.04]}, "lowest_sites_found": [{"what": "anion vacancy", "bonded_sites": ["Zn", "Zr", "Zr"], "nearest_dopant_A": 2.0}]}, "tetragonal (P4₂/nmc)": {"search": "PET-MAD relaxed 91 starts, of which 91 kept this phase, and r²SCAN+rVV10 refined 7.", "r²SCAN+rVV10": {"a_b_c_A": [5.192, 5.083, 5.083], "volume_per_cation_site_A3": 33.54, "by_element": {"Zn": {"coordination": 3.7, "bond_A": 1.976, "bader_charge_e": 1.36}, "Zr": {"coordination": 6.6, "bond_A": 2.153, "bader_charge_e": 2.69}, "O": {"coordination": 3.3, "bond_A": 2.149, "bader_charge_e": -1.35}}, "rms_shift_from_the_pure_phase_A": 0.11, "share_of_Hf_and_Zr_with_eight_bonds_of_those_that_vacancies_allow": 1.0}, "r²SCAN": {"a_b_c_A": [5.217, 5.095, 5.095]}, "PBEsol": {"a_b_c_A": [5.171, 5.072, 5.072]}, "LDA": {"a_b_c_A": [5.103, 5.033, 5.033]}, "gap_eV": {"r²SCAN+rVV10": 4.38, "r²SCAN": 4.42, "PBEsol": 3.94, "LDA": 3.88, "HSE06": 5.56}, "last_filled_and_first_empty_levels'_shifts_from_the_polar_phase_eV": {"HSE06": [-0.19, 0.33]}, "lowest_sites_found": [{"what": "anion vacancy", "bonded_sites": ["Zn", "Zr", "Zr", "Zr"], "nearest_dopant_A": 2.1}]}, "non-polar orthorhombic (Pbcn)": {"search": "PET-MAD relaxed 155 starts, of which 77 kept this phase, and r²SCAN+rVV10 refined 6.", "not_found": "In r²SCAN+rVV10 it relaxed to a structure nearer to the tetragonal phase. It ended 0.11 Å rms from the pure tetragonal phase, with 0 atoms over 0.7 Å from its sites, and 5% of the way to the antipolar phase. That end lies at +12.3 meV per formula unit from the polar phase."}}, "r²SCAN+rVV10_structure_of_the_polar_phase": {"cell_A": [[10.527, 0.0, 0.0], [0.0, 10.117, 0.0], [0.0, 0.0, 10.189]], "fractional_positions": {"Zn": "0.0337 0.0224 0.0208", "Zr": "0.0162 0.0083 0.4966; 0.9867 0.2390 0.2454; 0.9851 0.2388 0.7508; 0.0143 0.5122 0.0011; 0.0162 0.5040 0.4965; 0.9852 0.7429 0.2516; 0.9899 0.7353 0.7342; 0.2346 0.0091 0.2511; 0.2276 0.0093 0.7546; 0.2644 0.2419 0.9982; 0.2653 0.2402 0.5002; 0.2343 0.5095 0.2481; 0.2342 0.5065 0.7510; 0.2616 0.7467 0.9982; 0.2666 0.7427 0.5001; 0.5159 0.0103 0.9988; 0.5166 0.0097 0.4989; 0.4849 0.2416 0.2500; 0.4840 0.2397 0.7476; 0.5097 0.5054 0.0009; 0.5157 0.5080 0.5015; 0.4825 0.7416 0.2511; 0.4825 0.7428 0.7498; 0.7388 0.0106 0.2442; 0.7370 0.0106 0.7468; 0.7680 0.2395 0.9968; 0.7670 0.2408 0.4977; 0.7357 0.5035 0.2522; 0.7350 0.5075 0.7538; 0.7475 0.7379 0.0111; 0.7634 0.7418 0.5005", "O": "0.1413 0.1513 0.1324; 0.1167 0.1457 0.3776; 0.1335 0.1417 0.6256; 0.1206 0.1546 0.8752; 0.0657 0.4130 0.1788; 0.1843 0.4089 0.4281; 0.0676 0.4087 0.6776; 0.1842 0.4152 0.9331; 0.1320 0.6486 0.1241; 0.1165 0.6436 0.3752; 0.1346 0.6421 0.6227; 0.1104 0.6457 0.8724; 0.0676 0.9116 0.1962; 0.1867 0.9115 0.4343; 0.0644 0.9087 0.6772; 0.1616 0.9047 0.9283; 0.3874 0.1068 0.1245; 0.3673 0.1067 0.3755; 0.3838 0.1053 0.6250; 0.3653 0.1040 0.8756; 0.3194 0.3437 0.1792; 0.4344 0.3396 0.4318; 0.3170 0.3405 0.6800; 0.4329 0.3397 0.9268; 0.3819 0.6079 0.1256; 0.3658 0.6062 0.3757; 0.3845 0.6065 0.6259; 0.3613 0.6089 0.8760; 0.3184 0.8431 0.1771; 0.4337 0.8413 0.4289; 0.3141 0.8401 0.6830; 0.4305 0.8442 0.9284; 0.6360 0.1431 0.1232; 0.6180 0.1428 0.3727; 0.6338 0.1450 0.6231; 0.6141 0.1430 0.8740; 0.5671 0.4078 0.1796; 0.6827 0.4085 0.4297; 0.5681 0.4106 0.6825; 0.6844 0.4139 0.9322; 0.6289 0.6391 0.1306; 0.6150 0.6437 0.3778; 0.6360 0.6433 0.6292; 0.6083 0.6430 0.8797; 0.5728 0.9033 0.1723; 0.6849 0.9088 0.4257; 0.5677 0.9086 0.6772; 0.6936 0.9091 0.9273; 0.8876 0.1071 0.1180; 0.8680 0.1050 0.3708; 0.8845 0.1067 0.6201; 0.8608 0.1143 0.8666; 0.8179 0.3384 0.1786; 0.9327 0.3398 0.4256; 0.8160 0.3429 0.6760; 0.9287 0.3531 0.9219; 0.8794 0.6054 0.1251; 0.8645 0.6062 0.3761; 0.8850 0.6023 0.6248; 0.8654 0.6412 0.8778; 0.8220 0.8423 0.1713; 0.9337 0.8371 0.4338; 0.8209 0.8412 0.6821"}}, "run_times": ["one phase's search with PET-MAD, and its r²SCAN+rVV10 relaxations in our DFT code, 10 runs (95 atoms): 318 to 1,522 s each on 8 vCPUs (AMD EPYC).", "tighter r²SCAN+rVV10 relaxations of the phases in our DFT code, 4 runs (95 atoms): 47 to 178 s each on 8 vCPUs (AMD EPYC, Intel Xeon).", "r²SCAN+rVV10 single points in our DFT code, with a search for lower electronic states and Bader charges (95 atoms): 678 s on 16 vCPUs (Intel Xeon).", "the phases, bands and saddle relaxed again in r²SCAN, in our DFT code, with steps from PET-MAD (95 atoms): 2,543 s on 8 vCPUs (Intel Xeon).", "tighter r²SCAN relaxations of the phases in our DFT code (95 atoms): 573 s on 8 vCPUs (Intel Xeon).", "r²SCAN single points in our DFT code, with a search for lower electronic states (95 atoms): 895 s on 8 vCPUs (Intel Xeon).", "the phases, bands and saddle relaxed again in PBEsol, in our DFT code, with steps from PET-MAD (95 atoms): 1,964 s on 8 vCPUs (Intel Xeon).", "tighter PBEsol relaxations of the phases in our DFT code (95 atoms): 196 s on 8 vCPUs (Intel Xeon).", "PBEsol single points in our DFT code, with a search for lower electronic states (95 atoms): 577 s on 8 vCPUs (Intel Xeon).", "the phases, bands and saddle relaxed again in LDA, in our DFT code, with steps from PET-MAD (95 atoms): 4,458 s on 8 vCPUs (Intel Xeon).", "tighter LDA relaxations of the phases in our DFT code (95 atoms): 425 s on 8 vCPUs (Intel Xeon).", "LDA single points in our DFT code, with a search for lower electronic states (95 atoms): 167 s on 8 vCPUs (AMD EPYC).", "HSE06 single points in our DFT code, with a search for lower electronic states (95 atoms): 2,043 s on 16 vCPUs (Intel Xeon)."]}